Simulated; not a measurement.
{"formula": "Mg4Se3S", "space_group": "Pmn2_1", "property": "point defect", "of": {"defect": "interstitial H"}, "method": {"name": "HSE06 supercell at one k-point, with the atoms held where r²SCAN+rVV10 left them after a search in PBEsol, and corrected for its size", "program": "VASP 6.6.1, with our DFT code for the band gap and the permittivities, and pydefect 0.10.1 for the correction", "known_error": "Hydrogen's levels were 0.09 eV from measured ones on average in eight semiconductors, though in wide gaps it came out deep where a shallow state is also seen."}, "notes": ["Charges from +1 to −1 were calculated, in a supercell of 48 atoms whose images lie 9.8 Å apart. There, at one mean-value k-point, away from Γ, VASP relaxed eleven defect structures with PBEsol, and then, with r²SCAN+rVV10, the best at each charge that the defect held. A relaxation stops, often at its first step in the second functional, once it is predicted to gain under 4 meV more in the first or 8 meV in the second, and that gain is counted. One that runs out of steps may have up to 50 meV left. The size correction (after Kumagai and Oba) uses a static permittivity of 6.4 to 7.0 by axis.", "Only its likeliest places were calculated, so a lower one may have been missed. Only the nearest neighbours are listed, so longer bonds may be left out.", "The remaining notes are on the crystal's structure and ground state.", "The gap in r²SCAN+rVV10 is typically 20 to 30% too narrow, by our tests."], "caution": "Some of these results are doubtful; see the notes after them.", "values": {"host_band_gap_eV": 3.86, "stable_charges": [1, -1], "transition_levels": [{"charges": "+1/-1", "above_valence_band_eV": 2.15, "below_conduction_band_eV": 1.71}]}, "structure": {"cell": {"a": 8.323, "b": 7.207, "c": 6.699}, "sites": [["Mg", "2a", 0, 0.1541, 0], ["Mg", "2a", 0, 0.8302, 0.4823], ["Mg", "4b", 0.2429, 0.6712, 0.0006], ["Se", "2a", 0, 0.163, 0.6161], ["Se", "4b", 0.2492, 0.3322, 0.1167], ["S", "2a", 0, 0.8316, 0.1162]], "relaxed_in": "r²SCAN+rVV10", "starting_structure": "a calculated one from the Alexandria database"}, "ground_state": {"method": "r²SCAN+rVV10", "program": "our DFT code", "energy_above_hull_meV_per_atom": 29, "magnetic_order": "none"}, "notes_on_the_results": {"notes": ["VASP then ran HSE06 on three of the defect's structures and on the perfect cell, with the atoms held. Those are the states that were stable in r²SCAN or might become so, and the hybrid hasn't tested any other charge. The valence-band top is the perfect cell's highest level, moved by r²SCAN's step from its k-point to the true top, and the gap of 3.9 eV is HSE06's by our DFT code.", "As the Fermi level rises through the gap, the defect's charge goes from +1 to −1. (+1/−1) lies 2.15 eV above the valence-band top and 1.71 eV below the conduction-band bottom. It takes more than one electron at once (negative U), and there the charge 0 lies 0.67 eV higher.", "Counting from the valence-band top, the study from r²SCAN+rVV10's energies, in the same gap, has (+1/−1) at 2.07 eV.", "At a charge of +1, it has 1 Se at 1.50 Å, and one Mg atom has moved 1.1 Å away from it. At a charge of −1, it has 3 Mg at 2.01 Å.", "HSE06 often makes so wide a gap too narrow, by a few tenths of an eV or, in the widest, by over 2 eV, so levels may lie further from one edge or both than is given, and one just inside the true gap may be missed.", "The remaining notes are on the crystal's structure and ground state.", "Learned potentials relaxed some other structures of this formula and put them higher, and DFT didn't calculate them, so one may still be lower."]}, "run_times": {"this_property": ["Our DFT code, r²SCAN single point, 2 runs (16 atoms): 16 s (24 k-points) and 39 s (96 k-points) on 4 vCPUs (AMD EPYC).", "Our DFT code, r²SCAN single point with band energies (16 atoms, 24 k-points, bands at 72 k-points): 21 s on 16 vCPUs (AMD EPYC).", "Our DFT code, r²SCAN single point with band energies, 3 runs (16 atoms): from 16 s (24 k-points, bands at 5 k-points) to 25 s (54 k-points, bands at 4 k-points) on 4 vCPUs (AMD EPYC), summing to 60 s.", "Our DFT code, HSE06 single point (16 atoms, 3×3×3 k-mesh): 69 s on 16 vCPUs (AMD EPYC).", "Our DFT code, r²SCAN DFPT Γ-point phonons, permittivity and Born charges with their ground state (16 atoms, 24 k-points, further k-points of its own for the field's response): 83 s on 16 vCPUs (AMD EPYC).", "pydefect, finite-size charge corrections, 13 runs: 2 to 3 s each on 4 vCPUs, summing to 28 s.", "Its runs, timed or not, include those on the perfect crystal, and the semilocal search for the defect's structures."]}}